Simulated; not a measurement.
{"formula": "RhRuO4", "space_group": "I4_1md", "property": "altermagnetism and spin splitting", "method": {"name": "r²SCAN", "program": "The DFT code and BoltzTraP2 26.3.1", "known_error": "Its classing of a given order agreed with a second analysis for all 137 antiferromagnets in our tests, and r²SCAN overstated the largest splitting by 40% in the one metal that we set against photoemission (Yang et al., arXiv:2405.12575)."}, "notes": ["These values belong to the calculated collinear order, which may well not be the real one, and another order would have others.", "The remaining notes are on the crystal's structure and ground state.", "Without a U, r²SCAN can turn an insulating oxide or halide with moments into a metal.", "r²SCAN can give a metal moments that are too large, or that the real one lacks, and can choose the wrong order."], "caution": "The crystal's structure or ground state is in some doubt; see the notes after the results.", "values": {"is_altermagnet": true, "largest_spin_moment_within_a_sphere_μB": 0.6, "wave_type": "d", "mean_splitting_in_the_top_1_eV_of_filled_states_eV": 0.112, "mean_splitting_in_the_bottom_1_eV_of_empty_states_eV": 0.14, "largest_splitting_in_those_filled_states_eV": 0.734, "largest_spin_polarisation_of_a_current_percent": 41, "is_clearly_below_other_sorts_of_order": null, "best_other_order_less_best_altermagnet_meV_per_magnetic_atom": 10}, "structure": {"cell": {"a": 6.355, "c": 6.189}, "sites": [["Rh", "4a", 0, 0, 0], ["Ru", "4a", 0, 0, 0.4993], ["O", "8b", 0, 0.192, 0.2526], ["O", "8b", 0, 0.195, 0.7466]], "relaxed_in": "r²SCAN", "starting_structure": "a calculated one from the Alexandria database"}, "ground_state": {"method": "r²SCAN", "program": "dft", "energy_above_hull_meV_per_atom": 7, "magnetic_order": "antiferromagnetic"}, "notes_on_the_results": {"notes": ["In the calculated order, spins are opposed in all of the Ru–Ru pairs at 3.53 Å. The real crystal's pattern can be another.", "It is an altermagnet, of d-wave type. No translation or inversion takes one spin's atoms to the other's, but a fourfold screw rotation does. So the two spins' bands are split, with a sign that changes across two surfaces through Γ. Of the orders that were searched, the best that isn't an altermagnet lies 10 meV per Ru higher. That compares the best order of each sort on the structure and k-points of the search's rougher runs, and so leaves out what each gains by relaxing. An order that alternates from cell to cell is no altermagnet. For each of the 3 distinct ways to double the cell, the one that is most like this order was also run, with no atom moved from this order's own relaxed structure. The lowest of those, which alternates across the (101) planes, lies 14 meV per Ru higher. The energy that is given for the best other order counts the lowest of the doubled cells too.", "The splittings leave out spin–orbit coupling, and are between each band and the same band of the other spin at its k-point. A mean splitting is over a mesh of 1,009 k-points that is skewed to keep off the planes where symmetry allows no splitting. The largest splitting found in the top 1 eV of the filled states is 0.73 eV, between −0.29 and +0.44 eV from the Fermi level, at a point near k = (0.42, 0, 0.08). Bands are paired in order of energy, which understates a splitting where they cross. By BoltzTraP2, at 300 K and with one relaxation time for both spins, a current is polarised by up to 41%, one way along [0 1 0] and the other way along [1 0 0]. Here k is in the reciprocal axes of the conventional cell.", "The remaining notes are on the crystal's structure and ground state.", "The crystal lies 7 meV per atom above another structure of this formula, one from OQMD in space group Cmmm.", "The ground state leaves out spin–orbit coupling, which is strong on Ru, and can change or remove the moments, and with them the order and any gap."]}, "run_times": {"this_property": ["r²SCAN single point with band energies (12 atoms, 9×9×9 k-mesh, bands at 504 k-points, spin-polarised): 46 s on 16 vCPUs (AMD EPYC).", "BoltzTraP2, band interpolation and Boltzmann transport for one spin (12 atoms, 5 bands, 280 irreducible k-points): 2 s on 16 vCPUs (Intel Xeon).", "r²SCAN single point, 7 runs (spin-polarised): from 14 s (12 atoms, 360 k-points) to 41 s (24 atoms, 180 k-points) on 16 vCPUs (AMD EPYC), summing to 3.2 min.", "Together these used 65 vCPU-minutes."]}}